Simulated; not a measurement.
{"formula": "Ba4Nb2O9", "space_group": "P6_3/m", "property": "barrier to an ion's migration", "of": {"ion": "Ba", "charge": 2, "mechanism": "interstitial", "path": "the easiest"}, "method": {"name": "a search for hops in the learned potential PET-MAD, which gave no path to be calculated in r²SCAN", "program": "UPET 0.3.1 and ASE 3.30", "known_error": "For insulators' own interstitials we have compared only four barriers with measurements, and plain r²SCAN was 0.2 to 0.4 eV too low for F in three fluorites, and 0.06 for Ag in AgBr."}, "notes": ["Within one search, any second potential only recalculates the energies, with no atom moved, and its figures aren't given here.", "The remaining notes are on the crystal's structure and ground state.", "In a wide-gap oxide of Ti, V, Nb, Ta, Mo or W, the gap in r²SCAN is typically 0 to 15% below the measured edge of absorption, by our tests."], "values": {"barrier_eV": null}, "structure": {"cell": {"a": 6.089, "c": 16.547}, "sites": [["Ba", "2a", 0, 0, 0.25], ["Ba", "2b", 0, 0, 0], ["Ba", "4f", "1/3", "2/3", 0.1351], ["Nb", "4f", "1/3", "2/3", 0.6591], ["O", "6h", 0.4733, 0.0431, 0.25], ["O", "12i", 0.1101, 0.3553, 0.6088]], "relaxed_in": "r²SCAN", "starting_structure": "a calculated one from the Materials Project"}, "ground_state": {"method": "r²SCAN", "program": "dft", "energy_above_hull_meV_per_atom": 0, "magnetic_order": "none"}, "notes_on_the_results": {"notes": ["No barrier is given, since in the learned potential PET-MAD the atoms round the interstitial rearrange too far for it to be followed from site to site. That rests on structures that the potential relaxed and DFT didn't."]}, "run_times": {"this_property": ["The learned potential PET-MAD, relaxations and nudged elastic bands for an interstitial's hops, unfinished (91 atoms): 1.7 min on 16 vCPUs (AMD EPYC)."]}}